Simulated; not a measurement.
{"formula": "Fe2BP3O12", "space_group": "P6_3/m", "property": "magnetic order and moments", "units": {"net spin moment": "μB per formula unit", "spin moment of Fe": "μB"}, "notes": ["An atom's calculated moment is the spin within a sphere whose radius is about 0.4 of its shortest bond. That isn't what is measured: in an ionic crystal it leaves out part of the ion's spin, a tenth in one test. So no difference from a measured moment is worked out.", "The measured volume is a single paper's, mostly at room temperature, and other papers' can differ from it by 1 or 2%.", "A ground state's magnetic order is among collinear orders.", "A ground state's net spin moment is of the spins alone.", "A ground state's spin moment of Fe is of the spin within an atomic sphere.", "A hybrid's magnetic order is among a few collinear orders from r²SCAN's search.", "The starting structure is a measured one from the Crystallography Open Database, with 36 atoms in the primitive cell.", "The ground states with a U are in r²SCAN+U (U = 2.5 eV on Fe) and PBE+U (U = 3.5 eV on Fe).", "Each ground state has the lowest of a few collinear magnetic orders, which needn't be the real crystal's.", "A method without structure_from relaxed the crystal itself. Its time sums all of its runs on this crystal, with any search of magnetic orders. A method with structure_from starts from that ground state, whose runs its time leaves out, and so does one with relaxed_again_from, which then relaxes the crystal by its own method. Runs on elements and free atoms, which many crystals share, are mostly left out too. Machines differ, so like runs' times can differ severalfold. K-points are counted before symmetry."], "calculated": {"the local density approximation": [{"method": "LDA", "program": "our DFT code", "qualified_as": {"net spin moment": "in its own antiferromagnetic order"}, "values": {"magnetic order": "antiferromagnetic", "net spin moment": 0.0, "spin moment of Fe": 3.66}, "volume_above_measured_percent": -3.0, "vCPU_hours": 3.2, "longest_run": "Our DFT code, LDA single point with band energies (36 atoms, 5×5×5 k-mesh, bands at 82 k-points, spin-polarised): 2.3 min on 16 vCPUs (Intel Xeon)"}], "GGAs": [{"method": "AM05", "program": "VASP 6.6.1", "qualified_as": {"net spin moment": "in its own antiferromagnetic order"}, "values": {"magnetic order": "antiferromagnetic", "net spin moment": 0.0, "spin moment of Fe": 3.74}, "volume_above_measured_percent": 2.6}, {"method": "BLYP", "program": "our DFT code", "qualified_as": {"net spin moment": "in its own antiferromagnetic order"}, "values": {"magnetic order": "antiferromagnetic", "net spin moment": 0.0, "spin moment of Fe": 3.77}, "volume_above_measured_percent": 8.1, "vCPU_hours": 2.4, "longest_run": "Our DFT code, BLYP relaxation (36 atoms, 4×4×4 k-mesh, spin-polarised, 8 steps): 92 s on 16 vCPUs (Intel Xeon)"}, {"method": "PBE", "program": "VASP 6.6.1", "qualified_as": {"net spin moment": "in its own antiferromagnetic order"}, "values": {"magnetic order": "antiferromagnetic", "net spin moment": 0.0, "spin moment of Fe": 3.77}, "volume_above_measured_percent": 4.7}, {"method": "PBE", "program": "our DFT code", "qualified_as": {"net spin moment": "in its own antiferromagnetic order"}, "values": {"magnetic order": "antiferromagnetic", "net spin moment": 0.0, "spin moment of Fe": 3.77}, "volume_above_measured_percent": 4.9, "vCPU_hours": 1.9, "longest_run": "Our DFT code, PBE single point (36 atoms, 6×6×6 k-mesh, spin-polarised): 84 s on 16 vCPUs (Intel Xeon)"}, {"method": "PBEsol", "program": "our DFT code", "qualified_as": {"net spin moment": "in its own antiferromagnetic order"}, "values": {"magnetic order": "antiferromagnetic", "net spin moment": 0.0, "spin moment of Fe": 3.73}, "volume_above_measured_percent": 1.0, "vCPU_hours": 1.8, "longest_run": "Our DFT code, PBEsol single point (36 atoms, 5×5×5 k-mesh, spin-polarised): 49 s on 16 vCPUs (Intel Xeon)"}, {"method": "PBEsol", "program": "VASP 6.6.1", "qualified_as": {"net spin moment": "in its own antiferromagnetic order"}, "values": {"magnetic order": "antiferromagnetic", "net spin moment": 0.0, "spin moment of Fe": 3.73}, "volume_above_measured_percent": 1.1}, {"method": "revPBE", "program": "our DFT code", "qualified_as": {"net spin moment": "in its own antiferromagnetic order"}, "values": {"magnetic order": "antiferromagnetic", "net spin moment": 0.0, "spin moment of Fe": 3.79}, "volume_above_measured_percent": 8.1, "vCPU_hours": 1.8, "longest_run": "Our DFT code, revPBE single point (36 atoms, 36 k-points, spin-polarised, light settings): 45 s on 4 vCPUs (AMD EPYC)"}, {"method": "RPBE", "program": "our DFT code", "qualified_as": {"net spin moment": "in its own antiferromagnetic order"}, "values": {"magnetic order": "antiferromagnetic", "net spin moment": 0.0, "spin moment of Fe": 3.8}, "volume_above_measured_percent": 8.9, "vCPU_hours": 2.0, "longest_run": "Our DFT code, RPBE single point with band energies (36 atoms, 5×5×5 k-mesh, bands at 52 k-points, spin-polarised): 2.6 min on 16 vCPUs (Intel Xeon)"}], "GGAs with dispersion forces": [{"method": "BEEF-vdW", "program": "VASP 6.6.1", "qualified_as": {"net spin moment": "in its own antiferromagnetic order"}, "values": {"magnetic order": "antiferromagnetic", "net spin moment": 0.0, "spin moment of Fe": 3.81}, "volume_above_measured_percent": 4.7}, {"method": "optB86b-vdW", "program": "VASP 6.6.1", "qualified_as": {"net spin moment": "in its own antiferromagnetic order"}, "values": {"magnetic order": "antiferromagnetic", "net spin moment": 0.0, "spin moment of Fe": 3.75}, "volume_above_measured_percent": 0.4}, {"method": "optB88-vdW", "program": "VASP 6.6.1", "qualified_as": {"net spin moment": "in its own antiferromagnetic order"}, "values": {"magnetic order": "antiferromagnetic", "net spin moment": 0.0, "spin moment of Fe": 3.75}, "volume_above_measured_percent": 1.0}, {"method": "PBE+D3", "program": "our DFT code", "qualified_as": {"net spin moment": "in its own antiferromagnetic order"}, "caution": "Some of these results are doubtful; see the notes after them.", "values": {"magnetic order": "antiferromagnetic", "net spin moment": 0.0, "spin moment of Fe": 3.76}, "volume_above_measured_percent": 1.8, "vCPU_hours": 1.7, "longest_run": "Our DFT code, PBE+D3 single point (72 atoms, 32 k-points, spin-polarised, light settings): 55 s on 16 vCPUs (Intel Xeon)", "notes_on_the_results": {"notes": ["D3's coefficients change steeply with this crystal's size, which may have given it a false cell, energy, modulus or magnetic order."]}}, {"method": "rev-vdW-DF2", "program": "VASP 6.6.1", "qualified_as": {"net spin moment": "in its own antiferromagnetic order"}, "values": {"magnetic order": "antiferromagnetic", "net spin moment": 0.0, "spin moment of Fe": 3.75}, "volume_above_measured_percent": 1.0}, {"method": "revPBE+D3", "program": "our DFT code", "qualified_as": {"net spin moment": "in its own antiferromagnetic order"}, "caution": "Some of these results are doubtful; see the notes after them.", "values": {"magnetic order": "antiferromagnetic", "net spin moment": 0.0, "spin moment of Fe": 3.77}, "volume_above_measured_percent": 2.1, "vCPU_hours": 2.3, "longest_run": "Our DFT code, revPBE+D3 single point (72 atoms, 32 k-points, spin-polarised, light settings): 1.9 min on 16 vCPUs (Intel Xeon)", "notes_on_the_results": {"notes": ["D3's coefficients change steeply with this crystal's size, which may have given it a false cell, energy, modulus or magnetic order."]}}, {"method": "rVV10", "program": "VASP 6.6.1", "qualified_as": {"net spin moment": "in its own antiferromagnetic order"}, "values": {"magnetic order": "antiferromagnetic", "net spin moment": 0.0, "spin moment of Fe": 3.74}, "volume_above_measured_percent": 2.2}, {"method": "vdW-DF-cx", "program": "VASP 6.6.1", "qualified_as": {"net spin moment": "in its own antiferromagnetic order"}, "values": {"magnetic order": "antiferromagnetic", "net spin moment": 0.0, "spin moment of Fe": 3.75}, "volume_above_measured_percent": 0.2}, {"method": "vdW-DF2", "program": "VASP 6.6.1", "qualified_as": {"net spin moment": "in its own antiferromagnetic order"}, "values": {"magnetic order": "antiferromagnetic", "net spin moment": 0.0, "spin moment of Fe": 3.76}, "volume_above_measured_percent": 6.2}, {"method": "vdW-DF3-opt2", "program": "VASP 6.6.1", "qualified_as": {"net spin moment": "in its own antiferromagnetic order"}, "values": {"magnetic order": "antiferromagnetic", "net spin moment": 0.0, "spin moment of Fe": 3.74}, "volume_above_measured_percent": 0.2}], "meta-GGAs": [{"method": "LAK", "program": "VASP 6.6.1", "qualified_as": {"net spin moment": "in its own antiferromagnetic order"}, "values": {"magnetic order": "antiferromagnetic", "net spin moment": 0.0, "spin moment of Fe": 3.99}, "volume_above_measured_percent": 0.8}, {"method": "revTPSS", "program": "VASP 6.6.1", "qualified_as": {"net spin moment": "in its own antiferromagnetic order"}, "values": {"magnetic order": "antiferromagnetic", "net spin moment": 0.0, "spin moment of Fe": 3.83}, "volume_above_measured_percent": 2.6}, {"method": "r²SCAN", "program": "our DFT code", "qualified_as": {"net spin moment": "in its own antiferromagnetic order"}, "values": {"magnetic order": "antiferromagnetic", "net spin moment": 0.0, "spin moment of Fe": 3.92}, "volume_above_measured_percent": 0.4, "vCPU_hours": 1.8, "longest_run": "Our DFT code, r²SCAN single point with band energies (36 atoms, 5×5×5 k-mesh, bands at 39 k-points, spin-polarised): 71 s on 16 vCPUs (Intel Xeon)"}, {"method": "r²SCAN", "program": "VASP 6.6.1", "qualified_as": {"net spin moment": "in its own antiferromagnetic order"}, "values": {"magnetic order": "antiferromagnetic", "net spin moment": 0.0, "spin moment of Fe": 3.93}, "volume_above_measured_percent": 0.1}, {"method": "r²SCAN", "program": "ABINIT 10.8.3", "qualified_as": {"net spin moment": "in its own antiferromagnetic order"}, "values": {"magnetic order": "antiferromagnetic", "net spin moment": 0.0, "spin moment of Fe": 3.91}, "volume_above_measured_percent": 0.6}, {"method": "r²SCAN+D3", "program": "our DFT code", "qualified_as": {"net spin moment": "in its own antiferromagnetic order"}, "caution": "Some of these results are doubtful; see the notes after them.", "values": {"magnetic order": "antiferromagnetic", "net spin moment": 0.0, "spin moment of Fe": 3.92}, "volume_above_measured_percent": -0.9, "vCPU_hours": 1.5, "longest_run": "Our DFT code, r²SCAN+D3 single point (72 atoms, 32 k-points, spin-polarised, light settings): 39 s on 16 vCPUs (Intel Xeon)", "notes_on_the_results": {"notes": ["D3's coefficients change steeply with this crystal's size, which may have given it a false cell, energy, modulus or magnetic order."]}}, {"method": "r²SCAN+D4", "program": "our DFT code", "qualified_as": {"net spin moment": "in its own antiferromagnetic order"}, "values": {"magnetic order": "antiferromagnetic", "net spin moment": 0.0, "spin moment of Fe": 3.92}, "volume_above_measured_percent": -1.0, "vCPU_hours": 2.1, "longest_run": "Our DFT code, r²SCAN+D4 single point (72 atoms, 24 k-points, spin-polarised, light settings): 2.3 min on 16 vCPUs (Intel Xeon)"}, {"method": "r²SCAN+rVV10", "program": "our DFT code", "qualified_as": {"net spin moment": "in its own antiferromagnetic order"}, "values": {"magnetic order": "antiferromagnetic", "net spin moment": 0.0, "spin moment of Fe": 3.92}, "volume_above_measured_percent": -1.4, "vCPU_hours": 1.9, "longest_run": "Our DFT code, r²SCAN+rVV10 single point (72 atoms, 32 k-points, spin-polarised, light settings): 93 s on 16 vCPUs (Intel Xeon)"}], "functionals with a Hubbard U": [{"method": "PBE+U", "program": "our DFT code", "qualified_as": {"net spin moment": "in its own antiferromagnetic order"}, "values": {"magnetic order": "antiferromagnetic", "net spin moment": 0.0, "spin moment of Fe": 3.92}, "volume_above_measured_percent": 5.1, "vCPU_hours": 1.6, "longest_run": "Our DFT code, PBE+U single point (72 atoms, 24 k-points, spin-polarised, light settings): 51 s on 16 vCPUs (Intel Xeon)"}, {"method": "r²SCAN+U", "program": "our DFT code", "qualified_as": {"net spin moment": "in its own antiferromagnetic order"}, "values": {"magnetic order": "antiferromagnetic", "net spin moment": 0.0, "spin moment of Fe": 4.02}, "volume_above_measured_percent": 0.6, "vCPU_hours": 1.5, "longest_run": "Our DFT code, r²SCAN+U single point (72 atoms, 32 k-points, spin-polarised, light settings): 34 s on 16 vCPUs (AMD EPYC)"}, {"method": "PBEsol with its own U and V", "program": "our DFT code", "structure_from": "r²SCAN+U", "calculation": "linear response for U and V", "magnetic_order_of_its_ground_state": "antiferromagnetic", "values": {"spin moment of Fe": 3.94}, "vCPU_hours": 19, "longest_run": "Our DFT code, PBEsol+U+V self-consistent Hubbard parameters by DFPT with ground states and bands (36 atoms, 2×2×2 k-mesh, 2×2×2 q-mesh, spin-polarised): 35 min on 32 vCPUs (Intel Xeon)"}, {"method": "r²SCAN with its own U and V", "program": "our DFT code", "structure_from": "r²SCAN+U", "calculation": "linear response for U and V in r²SCAN", "magnetic_order_of_its_ground_state": "antiferromagnetic", "values": {"spin moment of Fe": 4.06}, "vCPU_hours": 29, "longest_run": "Our DFT code, r²SCAN+U+V self-consistent Hubbard parameters by finite-difference linear response in the cell and a supercell, with ground states and bands (288 atoms, 1 k-point, spin-polarised): 29 min on 60 vCPUs (AMD EPYC)"}], "hybrid functionals": [{"method": "B3LYP", "program": "our DFT code", "qualified_as": {"net spin moment": "in its own antiferromagnetic order"}, "values": {"magnetic order": "antiferromagnetic", "net spin moment": 0.0, "spin moment of Fe": 4.0}, "volume_above_measured_percent": 4.4, "vCPU_hours": 11, "longest_run": "Our DFT code, B3LYP relaxation (36 atoms, 3×3×3 k-mesh, spin-polarised, 7 steps): 18 min on 16 vCPUs (Intel Xeon)"}, {"method": "HSE06", "program": "our DFT code", "qualified_as": {"net spin moment": "in its own antiferromagnetic order"}, "values": {"magnetic order": "antiferromagnetic", "net spin moment": 0.0, "spin moment of Fe": 4.05}, "volume_above_measured_percent": 1.8, "vCPU_hours": 8.7, "longest_run": "Our DFT code, HSE06 relaxation (36 atoms, 3×3×3 k-mesh, spin-polarised, 8 steps): 5.8 min on 16 vCPUs (Intel Xeon)"}, {"method": "HSE06+D3", "program": "our DFT code", "qualified_as": {"net spin moment": "in its own antiferromagnetic order"}, "values": {"magnetic order": "antiferromagnetic", "net spin moment": 0.0, "spin moment of Fe": 4.04}, "volume_above_measured_percent": -0.9, "vCPU_hours": 8.7, "longest_run": "Our DFT code, HSE06+D3 relaxation (36 atoms, 3×3×3 k-mesh, spin-polarised, 8 steps): 7.8 min on 16 vCPUs (Intel Xeon)"}, {"method": "HSEsol", "program": "our DFT code", "qualified_as": {"net spin moment": "in its own antiferromagnetic order"}, "values": {"magnetic order": "antiferromagnetic", "net spin moment": 0.0, "spin moment of Fe": 4.02}, "volume_above_measured_percent": -0.7, "vCPU_hours": 21, "longest_run": "Our DFT code, HSEsol relaxation (36 atoms, 3×3×3 k-mesh, spin-polarised, 8 steps): 31 min on 16 vCPUs (Intel Xeon)"}, {"method": "PBE0", "program": "our DFT code", "qualified_as": {"net spin moment": "in its own antiferromagnetic order"}, "values": {"magnetic order": "antiferromagnetic", "net spin moment": 0.0, "spin moment of Fe": 4.05}, "volume_above_measured_percent": 1.7, "vCPU_hours": 7.4, "longest_run": "Our DFT code, PBE0 relaxation (36 atoms, 3×3×3 k-mesh, spin-polarised, 7 steps): 4.4 min on 16 vCPUs (AMD EPYC)"}, {"method": "r²SCAN0", "program": "our DFT code", "qualified_as": {"net spin moment": "in its own antiferromagnetic order"}, "values": {"magnetic order": "antiferromagnetic", "net spin moment": 0.0, "spin moment of Fe": 4.12}, "volume_above_measured_percent": -0.8, "vCPU_hours": 8.6, "longest_run": "Our DFT code, r²SCAN0 relaxation (36 atoms, 3×3×3 k-mesh, spin-polarised, 6 steps): 6.1 min on 16 vCPUs (Intel Xeon)"}, {"method": "r²SCANh", "program": "our DFT code", "qualified_as": {"net spin moment": "in its own antiferromagnetic order"}, "values": {"magnetic order": "antiferromagnetic", "net spin moment": 0.0, "spin moment of Fe": 4.01}, "volume_above_measured_percent": -0.1, "vCPU_hours": 7.9, "longest_run": "Our DFT code, r²SCANh single point (36 atoms, 3×3×3 k-mesh, spin-polarised): 5.9 min on 16 vCPUs (Intel Xeon)"}]}, "without_a_value": [{"methods": ["SCAN in VASP"], "why": "Our set-up doesn't run it."}, {"methods": ["r²SCAN-L in VASP"], "why": "Our set-up doesn't run it."}, {"methods": ["OFR2 in VASP"], "why": "Our set-up doesn't run it."}]}